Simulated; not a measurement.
{"formula": "MnAlGeO5", "space_group": "Pnnm", "property": "electric field gradients and quadrupole couplings", "method": {"name": "r²SCAN+U (U = 1.7 eV on Mn)", "program": "dft", "known_error": "In our tests on 74 crystals, none a known magnet or with a U, 83 quadrupole couplings lay typically 10% from the measured ones, but small ones can be far off, and in four salts with nearly degenerate d orbitals Fe's Mössbauer splittings were mostly 1.6 to 3 times too large."}, "notes": ["The gradients are for atoms at rest. Vzz is the tensor's principal value of largest size. A coupling is the size of eQVzz/h, for the isotope's tabulated quadrupole moment Q (Stone, IAEA, INDC(NDS)-0833, 2021). A site's number counts its element's sites in the structure's order.", "The gradients are those of the magnetic state, whose order, uneven filling of the orbitals or slight distortion can give a site a gradient or an asymmetry that the structure's symmetry forbids. Where it makes a site's atoms differ, the largest is given. An NQR line leaves out the hyperfine field of that order, which would split it.", "The remaining notes are on the crystal's structure and ground state.", "In our tests on oxides, the gap in r²SCAN with a U missed measured ones by 0.5 eV on average, and was about as often too wide as too narrow.", "r²SCAN+U can choose the wrong magnetic order, or give one to a crystal that really has none."], "caution": "Some of these results are doubtful; see the notes after them.", "structure": {"cell": {"a": 8.201, "b": 8.265, "c": 5.746}, "sites": [["Mn", "4e", 0, 0, 0.2439], ["Al", "4g", 0.1207, 0.364, 0], ["Ge", "4g", 0.2501, 0.7478, 0], ["O", "4g", 0.0654, 0.1408, 0], ["O", "4g", 0.0998, 0.5968, 0], ["O", "4g", 0.4345, 0.6371, 0], ["O", "8h", 0.2484, 0.8656, 0.2498]], "relaxed_in": "r²SCAN+U (U = 1.7 eV on Mn)", "starting_structure": "a guess, made by putting other elements into another crystal's structure, and relaxing or resizing it with learned potentials"}, "values": {"sites": {"Mn": {"Vzz_1e21_V_per_m2": 2.05, "asymmetry": 0.01, "isotope": "55Mn", "quadrupole_coupling_size_MHz": 16.3, "highest_NQR_line_MHz": 4.9}, "Al": {"Vzz_1e21_V_per_m2": -0.9, "asymmetry": 0.77, "Vzz_axis": "towards a neighbouring O", "isotope": "27Al", "quadrupole_coupling_size_MHz": 3.2, "highest_NQR_line_MHz": 0.88}, "Ge": {"Vzz_1e21_V_per_m2": 6.96, "asymmetry": 0.24, "isotope": "73Ge", "quadrupole_coupling_size_MHz": 33.0, "highest_NQR_line_MHz": 5.47}, "O1": {"Vzz_1e21_V_per_m2": -6.91, "asymmetry": 0.07, "isotope": "17O", "quadrupole_coupling_size_MHz": 4.28, "highest_NQR_line_MHz": 1.28}, "O2": {"Vzz_1e21_V_per_m2": 8.51, "asymmetry": 0.59, "isotope": "17O", "quadrupole_coupling_size_MHz": 5.27, "highest_NQR_line_MHz": 1.49}, "O3": {"Vzz_1e21_V_per_m2": -7.82, "asymmetry": 0.81, "isotope": "17O", "quadrupole_coupling_size_MHz": 4.84, "highest_NQR_line_MHz": 1.32}, "O4": {"Vzz_1e21_V_per_m2": 9.35, "asymmetry": 0.79, "isotope": "17O", "quadrupole_coupling_size_MHz": 5.79, "highest_NQR_line_MHz": 1.58}}}, "ground_state": {"method": "r²SCAN+U", "program": "dft", "energy_above_hull_meV_per_atom": 0, "magnetic_order": "antiferromagnetic"}, "notes_on_the_results": {"notes": ["By Löwdin's projections, Al's p orbital along the axis of Vzz holds 0.40 electrons, and the two across it 0.39 each on average. These counts move charge from anions to cations, so they compare only between sites with like neighbours, and to about 0.03 electron. In our tests an imbalance of under 0.2 electron followed the gradient poorly.", "Where the asymmetry is near 1, Vzz's sign and axis say little.", "The remaining notes are on the crystal's structure and ground state.", "The electrons with a U may settle in several states, and this is the lowest that a search found in this cell."]}, "run_times": {"this_property": ["r²SCAN+U single point with electric field gradients (32 atoms, 120 k-points, spin-polarised): 59 s on 16 vCPUs (AMD EPYC).", "r²SCAN+U single point (32 atoms, 120 k-points, spin-polarised): 79 s on 16 vCPUs (AMD EPYC).", "Together these used 37 vCPU-minutes."]}}